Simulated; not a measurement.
{"formula": "EuPtGe", "space_group": "P2_13", "property": "orbital make-up of the electronic states", "method": {"name": "r²SCAN, with Löwdin's projections of the states", "program": "our DFT code", "known_error": "In our tests on 61 crystals, our DFT code and VASP agreed within 0.05 eV on a centre and 1 point on a share nine times in ten, but another choice of orbitals often changes a share by 10 to 60% of itself, and typically moves a centre by 0.1 eV, or by 0.3 for an early metal's d and 0.7 for a metal's p."}, "notes": ["Our DFT code projects the states on free atoms' orbitals, made orthogonal by Löwdin's method, and our own script averages over energy, so counts and shares are approximate.", "A shell's centre is the mean energy of the middle 80% of its filled states, over all its element's atoms, and its marks are the means around their 10% and 90% points. Its count includes its share of the bonds, so a formally empty shell has one too.", "Energies are from the Fermi level, and states are counted down to −12 eV, or −17 for Eu 5d, Ge 4s and Ge 4p. A shell may have gaps between its marks, so its centre is a mean and needn't be a level. Weight in a distant band can pull a mark far out, and the centre too.", "Densities of states are of both spins, and are converged to about 5%, except beside narrow peaks and in dips. Those at the Fermi level are averaged over about 0.1 eV, so beside a steep edge they take in its tail.", "The rest of the states lies in shells that aren't named, such as most elements' outer s, or in no orbital, as between the atoms. Most metals' empty p shells aren't projected on, so their neighbours' counts and shares take in part of that weight.", "The d shell of Eu is wide enough to take in part of the neighbours' states, so its weight in the filled states and at the Fermi level can be too high.", "These states are calculated without spin–orbit coupling, which would split Eu 4f and Pt 5d.", "The remaining notes are on the crystal's structure and ground state.", "r²SCAN puts Eu's filled 4f levels too high, which narrows the gap of a compound of divalent Eu or closes it, and its volume can be 5% too small.", "r²SCAN can choose the wrong magnetic order in a metal."], "caution": "The crystal's structure or ground state is in some doubt; see the notes after the results.", "structure": {"cell": {"a": 6.532}, "sites": [["Eu", "4a", 0.124, 0.124, 0.124], ["Pt", "4a", 0.8273, 0.8273, 0.8273], ["Ge", "4a", 0.4227, 0.4227, 0.4227]], "relaxed_in": "r²SCAN", "starting_structure": "a measured one from the Crystallography Open Database"}, "values": {"filled_shells": {"Eu 5d": {"electrons_per_atom": 1.5, "centre_eV": -2.95, "lower_mark_eV": -8.4, "upper_mark_eV": -0.5}, "Eu 4f": {"electrons_per_atom": 6.8, "centre_eV": -0.27, "lower_mark_eV": -0.4, "upper_mark_eV": -0.2}, "Pt 5d": {"electrons_per_atom": 9.0, "centre_eV": -3.69, "lower_mark_eV": -5.1, "upper_mark_eV": -2.3}, "Ge 4s": {"electrons_per_atom": 1.4, "centre_eV": -9.09, "lower_mark_eV": -10.2, "upper_mark_eV": -3.6}, "Ge 4p": {"electrons_per_atom": 2.9, "centre_eV": -3.22, "lower_mark_eV": -5.4, "upper_mark_eV": -0.7}}, "states_at_the_fermi_level_per_eV_per_atom": 0.46, "mean_states_per_eV_per_atom_in_ranges_from_the_fermi_level": {"−1.5 to 0 eV": 1.96, "−0.3 to 0 eV": 5.53, "0 to 0.3 eV": 0.27, "0 to 1.5 eV": 0.46}, "shares_at_the_fermi_level_percent": {"Eu 4f": 66, "Eu 5d": 12, "Ge 4p": 12, "Pt 5d": 6, "Ge 4s": 1, "the rest": 3}, "states_at_the_fermi_level_per_eV_per_atom_of_its_element": {"Eu 5d": 0.17, "Eu 4f": 0.92, "Pt 5d": 0.084, "Ge 4s": 0.011, "Ge 4p": 0.16}}, "ground_state": {"method": "r²SCAN", "program": "our DFT code", "energy_above_hull_meV_per_atom": 0, "magnetic_order": "ferromagnetic", "kind_of_order_is_decided_in_this_method": false}, "repeats": [{"of": "the analysis of the shells", "report": ["Our own script projected VASP's r²SCAN states of our DFT code's structure on free atoms' orbitals, made orthogonal by Löwdin's method, so counts and shares are approximate.", "Filled states per atom, of the shells that this analysis covers, with their centre, and in brackets their mean energies around the 10% and the 90% mark: Eu 5d, 1.5 electrons at −2.94 eV (−8.40 to −0.47); Eu 4f, 6.8 electrons at −0.25 eV (−0.37 to −0.14); Pt 5d, 9.0 electrons at −3.70 eV (−5.17 to −2.26); Ge 4s, 1.3 electrons at −9.08 eV (−10.17 to −3.46); Ge 4p, 2.8 electrons at −3.23 eV (−5.41 to −0.71).", "Energies are from the Fermi level, and states are counted down to −12 eV, or −17 for Eu 5d, Ge 4s and Ge 4p. A shell may have gaps between its marks, and a little weight in a distant band can pull either one far out. The d shell of Eu is wide enough to take in part of its neighbours' states, so its count can be too high."]}, {"of": "the analysis of the Fermi level", "report": ["Our own script projected VASP's r²SCAN states of our DFT code's structure on free atoms' orbitals, made orthogonal by Löwdin's method, so counts and shares are approximate.", "States at the Fermi level, per eV and per atom of each element: Eu 5d 0.163, Eu 4f 1.182, Pt 5d 0.081, Ge 4s 0.011 and Ge 4p 0.150. So the states there are 10% Eu 5d, 73% Eu 4f, 5% Pt 5d, 1% Ge 4s, 9% Ge 4p and 2% in other orbitals. The d shell of Eu is wide enough to take in part of its neighbours' states, so its share can be too high.", "All the states, of both spins, per eV and atom: 0.541 at the Fermi level. Below it they average 6.051 over 0.3 eV and 1.958 over 1.5 eV, and above it 0.297 and 0.472. Averaged over about 0.1 eV, the curve that gives those means has 0.845 at its own Fermi level, so the figures at the Fermi level depend much on how the states are smeared and sampled.", "Within 1.5 eV of the Fermi level, and averaged over about 0.1 eV, that density is highest (8.92) at −0.25 eV, and stays above half of that from −0.38 to −0.12 eV. It is lowest (0.29) at +0.15 eV."]}], "notes_on_the_results": {"notes": ["Within 1.5 eV of the Fermi level the density of states, per eV and atom and averaged over about 0.1 eV, is highest (8.92) at −0.25 eV. It stays above half of that from −0.38 to −0.12 eV. Within 1.5 eV of the Fermi level it is lowest (0.26) at +0.15 eV.", "The remaining notes are on the crystal's structure and ground state.", "The magnetic order is undecided, since the lowest states are too close to rank with confidence.", "Spin–orbit coupling takes the ground state's density of states at the Fermi level from 0.46 to 1.12 per eV per atom. So large a change may come from a sharp peak, and is then unreliable."]}, "run_times": {"this_property": ["Our DFT code, r²SCAN single point with density of states (12 atoms, 6×6×6 k-mesh, 10×10×10 k-mesh for the density of states, spin-polarised): 80 s on 16 vCPUs (AMD EPYC)."]}}